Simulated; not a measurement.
{"formula": "Ag3BiF7", "space_group": "Cm", "property": "magnetic ground state among collinear orders", "method": {"name": "r²SCAN", "program": "dft", "known_error": "On insulators without a U in our tests, it told rightly whether a magnet has a net moment or is an antiferromagnet in 124 of 135, missed measured ordered moments by 0.4 μB on average, and gave an order to 9 of 22 that really have none. Its competing phases and elements may have used one too. Put on one zero, their energies agreed within 0.13 meV per atom in nine of ten, but about one magnetic run in fifty ended in another state."}, "notes": ["The moments are spins alone, and a site's is that within a sphere whose radius is about 0.4 of its atom's shortest bond.", "A label such as Ag2 counts that element's sites, in the structure's order.", "The values with spin–orbit coupling rest on a further run, with no atom moved and the spins started along c. All the others leave it out."], "caution": "Some of these results are doubtful; see the notes after them.", "structure": {"cell": {"a": 7.962, "b": 7.844, "c": 6.838, "beta": 126.21}, "sites": [["Ag", "2a", 0, 0, 0], ["Ag", "4b", 0.0131, 0.2405, 0.5023], ["Bi", "2a", 0.5306, 0, 0.9719], ["F", "2a", 0.2182, 0, 0.8634], ["F", "2a", 0.5811, 0, 0.6328], ["F", "2a", 0.9181, 0, 0.2888], ["F", "4b", 0.0873, 0.2947, 0.2296], ["F", "4b", 0.4001, 0.2482, 0.7408]], "relaxed_in": "r²SCAN", "starting_structure": "a calculated one from the Alexandria database"}, "values": {"magnetic_order": "antiferromagnetic", "kind_of_order_is_decided_in_this_method": false, "net_moment_μB_per_formula_unit": 0.0, "site_moments_μB": {"Ag2": [0.3, -0.3], "F2": [0.13, -0.13], "F3": [0.06, -0.06], "F5": [0.03, -0.03]}, "with_spin_orbit": {"sizes_of_spin_moments_μB": {"Ag": {"from": 0.01, "to": 0.29}}}, "without_it_on_the_same_k_points": {"sizes_of_spin_moments_μB": {"Ag": {"from": 0.01, "to": 0.3}}}, "list_of_orders": [{"order": "the ground state's order (spins opposed in none of the Ag2–Ag2 pairs at 3.77 Å, none at 3.98 Å, none at 4.07 Å, all at 5.52 Å and all at 6.77 Å)", "energy_meV_per_magnetic_atom": -0.4}, {"order": "spins opposed in none of the Ag2–Ag2 pairs at 3.77 Å, all at 3.98 Å, none at 4.07 Å, all at 5.52 Å and 2/3 at 6.77 Å", "energy_meV_per_magnetic_atom": 0.0}, {"order": "parallel spins", "energy_meV_per_magnetic_atom": 0}, {"order": "spins opposed in none of the Ag2–Ag2 pairs at 3.77 Å, all at 3.98 Å, none at 4.07 Å, none at 5.52 Å and 1/3 at 6.77 Å", "energy_meV_per_magnetic_atom": 0.1}, {"order": "spins opposed in all of the Ag2–Ag2 pairs at 3.77 Å, all at 3.98 Å, all at 4.07 Å, none at 5.52 Å and all at 6.77 Å", "energy_meV_per_magnetic_atom": 63}]}, "ground_state": {"method": "r²SCAN", "program": "dft", "energy_above_hull_meV_per_atom": 39}, "notes_on_the_results": {"notes": ["By their coarse meshes of k-points, the list's energies can be several meV off.", "The magnetic order is undecided, since the lowest states are too close to rank with confidence. One of them has a net moment of 1.0 μB per formula unit, and the values are for another. Spins are parallel out to 4.07 Å, and opposed in all of the Ag2–Ag2 pairs at 5.52 Å and in none at 5.59 Å. The spins form alternating (001) layers, 5.5 Å apart. The pairs that F bridges at over 140° are Ag–F–Ag at 4.07 Å (141°), all parallel.", "This is the lowest state found from 12 collinear starts. The list's distances and energies, per magnetic atom, are from rougher runs with fewer k-points, on the structure relaxed from parallel spins. With the full k-points, and relaxed only where that promised a gain, this state lies 0.4 meV per magnetic atom below parallel spins. Relaxing this order promised next to no gain, so its structure is the one to which the parallel start relaxed. The gap depends on the order: in r²SCAN and on the same k-points, another state, with a net moment of 1.0 μB per formula unit, has a gap that is 0.18 eV narrower. The list leaves out further states, from +0.9 up. In the list, the state at +63 is a metal. The atoms that count as magnetic here are 2/3 of the Ag.", "Without a U, the gap in r²SCAN of a compound with moments on an open d shell can be several times too narrow."]}}